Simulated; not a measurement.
{"formula": "Y", "space_group": "P6_3/mmc", "property": "surface energy and work function", "of": {"face": "(0 0 0 1)", "termination": "Y, with Y at 2.94 Å beneath it as cut"}, "method": {"name": "r²SCAN on a slab", "program": "dft", "known_error": "In our r²SCAN tests on four faces of Fe and Ni, work functions were 0.25 to 1.0 eV too low, and Fe's mean surface energy matched measurement; other magnets' are untested."}, "notes": ["The slab was started in the crystal's magnetic order, and no other was tried at the face.", "The surface stress is rough: in our test on one face of a metal, it went from 0.8 to 1.9 N/m with the mesh and the thickness.", "The moments are sizes, for each element's outermost atoms, however deep those lie. Each is within a sphere whose radius is about 0.4 of its atom's shortest bond, so a change in that bond at the face changes the value by that alone.", "The cut breaks 26.1 Y–Y (3.61 Å) bonds per nm², for the two new faces together.", "The slab is bare and stoichiometric. A learned potential (PET-OMat) chose its cut and starting positions, from which r²SCAN relaxed it. A reconstruction may have been missed, and no other thickness was tried.", "The remaining notes are on the crystal's structure and ground state.", "r²SCAN can give a metal moments that are too large, or that the real one lacks, and can choose the wrong order."], "caution": "The crystal's structure or ground state is in some doubt; see the notes after the results.", "values": {"surface_energy_J_per_m2": 0.98, "work_function_eV": 3.53, "tensile_surface_stress_averaged_over_directions_N_per_m": 0.8, "outer_atoms_move_out_from_slab_middle_A": {"Y": -0.06}, "moment_within_spheres_of_topmost_atoms_μB": {"Y": 0.18}, "their_moment_within_spheres_in_the_crystal_μB": {"Y": 0.41}}, "measured": ["The measured work function is 3.1 ± 0.15 eV, at room temperature, by photoelectric yield, on a polycrystalline film (Eastman, Physical Review B, 1970).", "A measured value depends on the face, and on how clean and flat the surface was.", "Measured on Y (P63/mmc): work function 3.1 eV (photoelectric measurement).", "Measured on Y (hcp, P63/mmc): work function 3.1 eV (polycrystal)."], "structure": {"cell": {"a": 3.641, "c": 5.879}, "sites": [["Y", "2c", "1/3", "2/3", 0.25]], "relaxed_in": "r²SCAN", "starting_structure": "a measured one from the Crystallography Open Database", "slab": {"atoms": 6, "thickness_A": 17.6, "surface_cell": {"a": 3.64, "b": 3.64, "gamma": 120.0}}}, "ground_state": {"method": "r²SCAN", "program": "dft", "energy_above_hull_meV_per_atom": 0, "magnetic_order": "ferromagnetic"}, "notes_on_the_results": {"notes": ["The remaining notes are on the crystal's structure and ground state.", "Learned potentials relaxed some other structures of this formula and put them higher, and DFT didn't calculate them, so one may still be lower."]}, "run_times": {"this_property": ["The learned potential PET-OMat, first guess at the structure, which DFT may not use (2 atoms): 9 s on 4 vCPUs (AMD EPYC).", "The learned potential PET-OMat, screening and relaxations of candidate slabs, 3 runs (at most 96 atoms): from 18 s (1 face) to 31 s (12 faces) on 16 vCPUs, summing to 75 s.", "r²SCAN relaxation in a fixed cell, 3 runs (spin-polarised, cell with vacuum): from 11 s (6 atoms, 100 k-points, 3 steps) to 82 s (12 atoms, 60 k-points, 4 steps) on 16 vCPUs (AMD EPYC), summing to 2.2 min.", "r²SCAN single point, 4 runs (spin-polarised): from 13 s (2 atoms, 2,700 k-points) to 58 s (2 atoms, 2,880 k-points) on 4 vCPUs (AMD EPYC), summing to 2.6 min.", "r²SCAN single point, 2 runs (spin-polarised, cell with vacuum): 47 s (10 atoms, 150 k-points) and 1.9 min (12 atoms, 120 k-points) on 16 vCPUs (AMD EPYC).", "Together these used 1.8 vCPU-hours.", "These runs were for 3 cuts of its faces together."]}}